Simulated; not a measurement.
{"material": "amorphous Ti₄₈Ta₂₅Hf₇Te₂₀ oxide", "nominal_atomic_percent": {"Hf": 2.24, "O": 68.0, "Ta": 8.0, "Te": 6.4, "Ti": 15.36}, "how_its_cells_were_made": "The learned potential PET-MAD-S 1.6 cooled 6 melts of about 100 atoms (starting temperature 4000 to 4300 K) at 87 to 94 K/ps, with its pressure corrected to DFT's, to 45% of their starting temperature, and then to 300 K in a few ps. VASP, in r²SCAN+rVV10 without spin, then relaxed each glass's atoms and volume at 0 K. Springs kept the hot anions from pairing. So fast a quench leaves more disorder than a real glass has, and the composition may really crystallise or unmix.", "cell": "Number 5 of 6. One cell's values scatter about the glass's.", "atoms_in_the_cell": {"Hf": 2, "O": 68, "Ta": 8, "Te": 7, "Ti": 15}, "structure": {"method": "A learned potential's quench, last relaxed in r²SCAN+rVV10 by our DFT code.", "cubic_cell_side_angstrom": 11.177, "positions_angstrom": {"Hf": [[5.65, 7.46, 6.67], [1.65, 9.87, 2.33]], "O": [[5.45, 3.97, 1.59], [9.18, 1.85, 6.75], [10.03, 6.04, 5.78], [10.11, 11.0, 0.31], [0.3, 8.7, 9.74], [9.8, 10.17, 6.72], [8.32, 8.14, 3.56], [4.4, 3.69, 4.28], [0.42, 0.81, 6.56], [8.02, 3.56, 2.63], [1.07, 5.15, 9.57], [6.4, 9.39, 2.69], [9.78, 4.82, 0.73], [7.42, 0.06, 7.95], [1.37, 0.04, 9.62], [5.9, 0.08, 0.78], [9.61, 6.01, 9.77], [9.52, 7.81, 7.65], [6.95, 2.95, 7.99], [9.07, 9.75, 9.45], [3.19, 8.04, 4.45], [1.37, 8.81, 6.71], [1.12, 7.78, 2.63], [8.26, 10.93, 4.64], [5.14, 7.14, 1.66], [10.7, 9.77, 2.59], [10.33, 2.27, 1.91], [6.2, 7.94, 8.57], [9.81, 3.64, 4.49], [6.86, 3.28, 5.24], [5.54, 10.63, 4.66], [1.86, 5.38, 4.61], [3.58, 10.65, 2.4], [5.8, 1.63, 3.1], [6.42, 5.56, 6.81], [1.66, 10.22, 4.33], [7.85, 1.38, 10.4], [10.1, 0.84, 8.89], [2.19, 9.09, 0.51], [10.76, 0.77, 4.16], [0.73, 3.97, 2.59], [0.74, 3.15, 11.0], [11.17, 3.68, 6.72], [1.01, 0.54, 1.77], [3.36, 4.55, 8.5], [3.81, 6.83, 6.97], [3.27, 5.54, 2.52], [3.15, 4.71, 0.04], [9.91, 3.32, 9.0], [2.8, 7.43, 9.55], [1.91, 2.44, 4.74], [5.96, 7.79, 4.68], [2.79, 2.68, 2.14], [8.33, 0.41, 1.97], [3.09, 0.15, 5.92], [10.05, 7.77, 1.01], [10.14, 5.99, 3.07], [5.42, 6.0, 10.51], [10.83, 8.19, 4.85], [4.09, 0.45, 8.46], [7.18, 9.01, 6.41], [3.19, 2.04, 10.59], [1.67, 2.5, 8.51], [0.99, 6.33, 7.3], [4.42, 9.37, 6.79], [6.28, 5.46, 3.7], [7.49, 7.85, 10.82], [7.73, 6.23, 1.69]], "Ta": [[0.0, 2.17, 7.92], [6.27, 3.49, 3.29], [10.21, 7.9, 3.16], [8.88, 6.63, 0.23], [9.91, 4.12, 2.64], [5.35, 11.02, 2.61], [6.54, 7.11, 2.92], [2.67, 3.82, 3.65]], "Te": [[5.81, 3.78, 6.74], [4.83, 0.05, 6.66], [1.37, 7.63, 10.8], [5.66, 7.83, 10.36], [9.47, 4.34, 6.21], [7.79, 10.98, 0.24], [3.15, 0.25, 10.12]], "Ti": [[9.61, 0.43, 5.65], [10.18, 0.41, 2.25], [8.57, 9.33, 7.73], [2.42, 3.72, 9.85], [10.64, 4.5, 10.15], [2.33, 6.73, 3.57], [8.15, 1.52, 8.5], [10.7, 10.49, 9.88], [1.34, 0.79, 5.03], [7.1, 9.51, 4.59], [1.09, 2.47, 1.45], [2.67, 9.28, 5.71], [4.52, 5.34, 0.97], [10.97, 7.49, 6.61], [2.58, 6.17, 8.11]]}}, "density": {"method": "The volume that VASP's r²SCAN+rVV10 gave after the learned potential's quench.", "known_error": "It was 4% from the measured density (root mean square) in 45 oxide glasses and dense films.", "g_per_cm3": 5.36}, "thermal_conductivity": {"method": "Calculated by the harmonic theory of Allen and Feldman, in r²SCAN+rVV10 without spin, by our plane-wave PAW DFT code. That relaxed the cell's atoms again at its volume, to 0.003 eV/Å, and found its force constants by perturbation theory, at 500 eV and Γ. They were interpolated to 4×4×4 wavevectors, with the long-ranged forces of the Born charges. A mode's diffusivity sums its couplings to the others by the heat flux, and we gave that sum's delta function a Gaussian's standard deviation of 1.1 meV, which is four spacings of the lower half of the modes. The modes have Bose–Einstein statistics, and the structure is frozen at every temperature. Anharmonicity, the long free paths of sound waves, any electrons' heat and a film's interfaces are left out.", "known_error": "It usually reads low, and it failed its check on films. For about 55 bulk oxide glasses at room temperature, it gave a median 0.8 of the measured value, and 0.65 to 1.1 for eight in ten. About a quarter of those were measured as diffusivities, which we multiplied by our own heat capacities. For 19 oxide and nitride films the median was 0.8 too, but that range was 0.5 to 1.6, and it predicted the changes between one laboratory's films no better than assuming none. In–Zn and In–Ga–Zn oxides read 0.45 to 0.75, and no oxide of Hf or Zr could be checked. Other temperatures are nearly unchecked, and the cold values can be much lower still, as Si₃N₄'s was at 100 K.", "at_300_k_w_per_m_k": 0.682, "along_x_y_and_z_at_300_k_w_per_m_k": [0.647, 0.702, 0.695], "by_temperature_w_per_m_k": {"100 K": 0.355, "150 K": 0.478, "200 K": 0.567, "250 K": 0.633, "300 K": 0.682, "400 K": 0.746, "500 K": 0.784, "600 K": 0.807}}, "dielectric_response": {"method": "Perturbation theory in r²SCAN+rVV10 by our DFT code, on a shifted 2×2×2 mesh, with the ions' part from the harmonic modes at Γ. One soft mode can dominate that part in a cell.", "known_error": "These weren't themselves checked against measurements. In 356 oxide cells both constants were a median 2% above those of a method in VASP, whose static constant erred by about 25% against measured oxides. That one was 1.6 to 1.8 times too high for five of nine films with much La or Zr, and only 0.4 to 0.6 of the four highest measured constants, those of Nb₂O₅, SrTa₂O₆, LaLuO₃ and a bismuth borate.", "electronic_dielectric_constant": 4.49, "static_dielectric_constant": 18.8, "mean_born_charges_e": {"Hf": 5.82, "O": -2.45, "Ta": 6.45, "Te": 4.15, "Ti": 4.95}}, "run_times": ["r²SCAN+rVV10 relaxation, perturbation theory with a field and Allen–Feldman sums in our DFT code (100 atoms): 821 s on 16 vCPUs (AMD EPYC)."]}